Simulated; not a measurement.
{"formula": "Cs3NbPo4", "space_group": "I-43m", "property": "orbital make-up of the electronic states", "method": {"name": "r²SCAN+rVV10, with Löwdin's projections of the states", "program": "our DFT code", "known_error": "In our tests on 61 crystals, our DFT code and VASP agreed within 0.05 eV on a centre and 1 point on a share nine times in ten, but another choice of orbitals often changes a share by 10 to 60% of itself, and typically moves a centre by 0.1 eV, or by 0.3 for an early metal's d and 0.7 for a metal's p."}, "notes": ["Our DFT code projects the states on free atoms' orbitals, made orthogonal by Löwdin's method, and our own script averages over energy, so counts and shares are approximate.", "A shell's centre is the mean energy of the middle 80% of its filled states, over all its element's atoms, and its marks are the means around their 10% and 90% points. Its count includes its share of the bonds, so a formally empty shell has one too.", "Energies are from the valence-band top, and states are counted down to −17 eV. A shell may have gaps between its marks, so its centre is a mean and needn't be a level. Weight in a distant band can pull a mark far out, and the centre too.", "The shares of the highest filled and the lowest empty state are means over any states that are degenerate with them. Those within 0.3 eV can differ, since a flatter band nearby can outweigh that state.", "The rest of the states lies in shells that aren't named, such as most elements' outer s, or in no orbital, as between the atoms. Most metals' empty p shells aren't projected on, so their neighbours' counts and shares take in part of that weight.", "The empty d shell of Cs isn't projected on, so the other atoms' shares take in part of that weight.", "These states are calculated without spin–orbit coupling, which would split Cs 5p and Po 6p.", "The remaining notes are on the crystal's structure and ground state.", "Nearly all the compounds of Po from which the hull is built are copies of like elements' compounds, so a missing competing phase is likelier than usual.", "Without spin–orbit coupling, the gap in r²SCAN+rVV10 of a compound of Pb, Bi or Po can be far wider than the real one, as it is in PbTe and Bi₂Te₃.", "With spin–orbit coupling a gap in r²SCAN+rVV10 is usually too narrow, so it needn't be nearer the real one than the gap without."], "values": {"filled_shells": {"Cs 5p": {"electrons_per_atom": 6.0, "centre_eV": -8.54, "lower_mark_eV": -8.7, "upper_mark_eV": -8.4}, "Nb 4d": {"electrons_per_atom": 4.0, "centre_eV": -1.58, "lower_mark_eV": -4.0, "upper_mark_eV": -1.1}, "Po 6p": {"electrons_per_atom": 4.7, "centre_eV": -1.14, "lower_mark_eV": -2.1, "upper_mark_eV": -0.3}}, "shares_within_0.3_eV_of_the_valence_band_top_percent": {"Po 6p": 94, "Nb 4d": 1, "the rest": 4}, "shares_within_0.3_eV_of_the_conduction_band_bottom_percent": {"Nb 4d": 63, "Po 6p": 19, "the rest": 18}, "shares_of_the_highest_filled_state_percent": {"Po 6p": 98, "the rest": 2}, "shares_of_the_lowest_empty_state_percent": {"Nb 4d": 67, "Po 6p": 10, "the rest": 23}}, "structure": {"cell": {"a": 9.22}, "sites": [["Cs", "6b", 0, 0.5, 0.5], ["Nb", "2a", 0, 0, 0], ["Po", "8c", 0.1699, 0.1699, 0.1699]], "relaxed_in": "r²SCAN+rVV10", "starting_structure": "a guess, made by putting other elements into another crystal's structure, with its cell estimated from like compounds, by learned potentials and a fit to DFT's volumes"}, "ground_state": {"method": "r²SCAN+rVV10", "program": "our DFT code", "energy_above_hull_meV_per_atom": 34, "magnetic_order": "none"}, "notes_on_the_results": {"notes": ["The highest energy at which Cs 5p holds most of the states is −8.28 eV, and the next band begins 5.70 eV above that."]}, "run_times": {"this_property": ["Our DFT code, r²SCAN+rVV10 single point with density of states (8 atoms, 4×4×4 k-mesh, 9×9×9 k-mesh for the density of states): 78 s on 16 vCPUs (Intel Xeon)."]}}